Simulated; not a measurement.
{"formula": "In3Se2S2", "space_group": "C2/m", "property": "surface energy and work function", "of": {"face": "(0 0 1)", "termination": "half a plane of In, with Se at 1.23 Å beneath it as cut"}, "method": {"name": "r²SCAN+rVV10 on a slab", "program": "dft"}, "notes": ["The cut leaves half of one plane on each side, and a face that ends in a whole plane can have very different values.", "The cut breaks 6.5 In–Se (2.84 Å) and 3.3 In–S (2.69 Å) bonds per nm², for the two new faces together.", "The slab is bare and stoichiometric. A learned potential (PET-OMat) chose its cut and starting positions, from which r²SCAN+rVV10 relaxed it."], "caution": "Some of these results are doubtful; see the notes after them.", "structure": {"cell": {"a": 13.705, "b": 4.487, "c": 6.554, "beta": 105.6}, "sites": [["In", "2a", 0, 0, 0], ["In", "4i", 0.3688, 0, 0.5368], ["Se", "4i", 0.4364, 0, 0.1956], ["S", "4i", 0.1728, 0, 0.3161]], "relaxed_in": "r²SCAN+rVV10", "starting_structure": "a calculated one from the Alexandria database", "slab": {"atoms": 28, "thickness_A": 12.6, "surface_cell": {"a": 7.21, "b": 8.97, "gamma": 108.1}}}, "values": {"surface_energy_J_per_m2": null, "work_function_eV": null}, "ground_state": {"method": "r²SCAN+rVV10", "program": "dft", "energy_above_hull_meV_per_atom": 100, "magnetic_order": "none"}, "notes_on_the_results": {"notes": ["More than 3.5 Å below the face, neighbouring atoms move 2.6 Å against each other as the slab relaxes, so it may no longer be a piece of this crystal. So its figures are unreliable, and none is given as a value.", "The remaining notes are on the crystal's structure and ground state.", "Another structure of this formula, one from Alexandria in space group C2/m too but with its atoms arranged differently, lies 68 meV per atom below the crystal."], "on_the_method": {"known_error": "None applies, since it gives no value."}}, "run_times": {"this_property": ["The learned potential PET-OMat, first guess at the structure, which DFT may not use (7 atoms): 8 s on 4 vCPUs (AMD EPYC).", "The learned potential PET-OMat, screening and relaxations of candidate slabs, 3 runs (at most 112 atoms): from 20 s (1 face) to 1.9 min (14 faces) on 16 vCPUs, summing to 3.1 min.", "r²SCAN+rVV10 relaxation in a fixed cell, 3 runs (cell with vacuum): from 33 s (14 atoms, 54 k-points, 5 steps) to 4.5 min (28 atoms, 25 k-points, 16 steps) on 16 vCPUs (Intel Xeon), summing to 8.9 min.", "r²SCAN+rVV10 single point, 6 runs: from 20 s (14 atoms, 117 k-points, cell with vacuum) to 4.0 min (56 atoms, 35 k-points, cell with vacuum) on 16 vCPUs, summing to 7.0 min.", "Together these used 5.1 vCPU-hours.", "These runs were for 3 cuts of its faces together."]}}